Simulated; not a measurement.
{"material": "amorphous Ti₅₅N₁₉Zr₁₄Y₁₂", "nominal_atomic_percent": {"N": 19.0, "Ti": 55.0, "Y": 12.0, "Zr": 14.0}, "how_its_cells_were_made": "The learned potential PET-MAD-S 1.6 cooled 6 melts of about 100 atoms (starting temperature 3300 to 3500 K) at 72 to 77 K/ps, with its pressure corrected to DFT's, to 45% of their starting temperature, and then to 300 K in a few ps. VASP, in r²SCAN at one k-point, without spin, then relaxed each glass's atoms and volume at 0 K. Springs keep nitrogen atoms from pairing while a cell is hot, so a real melt might lose that nitrogen as gas. So fast a quench leaves more disorder than a real glass has, and the composition may really crystallise or unmix.", "cell": "Number 1 of 6. One cell's values scatter about the glass's.", "atoms_in_the_cell": {"N": 18, "Ti": 54, "Y": 12, "Zr": 14}, "structure": {"method": "A learned potential's quench, relaxed in r²SCAN by VASP.", "cubic_cell_side_angstrom": 12.006, "positions_angstrom": {"N": [[4.68, 6.04, 10.86], [3.0, 1.04, 10.7], [5.41, 10.97, 10.22], [8.99, 9.94, 5.99], [2.94, 1.11, 5.0], [7.06, 8.61, 2.91], [2.6, 5.74, 8.6], [0.28, 6.58, 7.79], [11.86, 9.14, 2.92], [1.03, 2.91, 2.0], [9.48, 3.19, 6.85], [1.9, 7.16, 1.77], [2.84, 8.21, 5.63], [11.59, 11.38, 1.04], [0.86, 10.17, 6.69], [10.22, 4.35, 0.48], [9.25, 8.25, 1.19], [2.09, 10.43, 3.82]], "Ti": [[0.84, 4.61, 8.22], [1.55, 2.1, 3.73], [2.74, 7.11, 3.87], [6.38, 5.31, 6.24], [7.69, 9.58, 1.23], [2.77, 9.48, 7.31], [10.82, 11.68, 11.22], [7.19, 7.18, 8.22], [9.04, 5.17, 6.77], [3.49, 7.1, 0.24], [0.6, 11.3, 8.41], [10.3, 3.37, 8.81], [0.13, 1.36, 1.13], [0.97, 9.0, 4.92], [2.25, 4.68, 5.18], [10.04, 2.45, 11.69], [6.92, 7.37, 4.56], [4.12, 2.29, 9.53], [2.11, 6.8, 6.86], [2.03, 2.11, 6.62], [9.39, 5.72, 4.01], [0.31, 11.08, 2.92], [9.3, 7.89, 6.32], [9.23, 0.92, 9.28], [11.19, 0.96, 4.57], [3.8, 9.54, 4.5], [4.74, 5.59, 4.09], [1.24, 6.96, 9.59], [10.98, 9.39, 1.07], [0.72, 7.32, 0.15], [11.79, 4.53, 11.07], [8.84, 8.19, 11.2], [11.54, 6.52, 5.93], [10.24, 6.39, 0.93], [6.1, 10.41, 3.28], [6.18, 7.39, 11.14], [10.5, 1.4, 7.0], [2.1, 9.27, 10.2], [11.37, 9.13, 10.23], [7.0, 4.67, 3.65], [4.0, 7.17, 9.17], [7.77, 6.91, 1.87], [8.65, 4.01, 1.86], [5.77, 4.92, 9.5], [4.69, 7.49, 6.3], [0.09, 8.6, 7.69], [10.87, 10.65, 6.11], [1.62, 11.6, 5.44], [3.49, 11.48, 9.42], [5.13, 7.99, 2.33], [8.91, 3.02, 4.81], [11.25, 3.8, 2.21], [5.61, 9.42, 9.02], [2.22, 9.12, 2.15]], "Y": [[6.56, 1.52, 2.2], [8.54, 4.99, 10.81], [9.42, 9.14, 3.67], [5.52, 4.67, 0.73], [2.22, 4.88, 2.05], [2.89, 2.32, 0.68], [4.69, 2.66, 4.67], [9.51, 0.33, 1.96], [8.08, 0.08, 5.42], [11.54, 3.74, 5.55], [4.55, 11.89, 6.3], [9.01, 10.04, 8.42]], "Zr": [[10.46, 6.53, 8.95], [7.31, 2.97, 7.55], [3.39, 11.99, 3.0], [4.96, 0.46, 11.68], [7.15, 2.32, 10.78], [1.76, 11.44, 11.91], [6.34, 0.37, 8.71], [7.66, 11.16, 11.04], [4.63, 9.71, 11.98], [2.88, 4.77, 10.52], [0.02, 6.98, 3.0], [0.95, 1.89, 9.97], [3.84, 4.36, 7.47], [6.8, 9.43, 6.26]]}}, "density": {"method": "The volume that VASP's r²SCAN gave after the learned potential's quench.", "known_error": "Against 31 measured amorphous metals it was 3% high on average, and its root-mean-square error in a change was 9%.", "g_per_cm3": 4.97}, "resistivity": {"method": "Calculated by the Kubo–Greenwood formula, in r²SCAN without spin, by our plane-wave PAW DFT code, at 500 eV on a shifted 3×3×3 mesh. The formula's delta function is broadened to a half-width of 0.1 eV at 1/e of its height. The conductivity is averaged over the axes. The structure is VASP's relaxed one, with no thermal motion, so the temperature enters only by the Fermi function. Spin–orbit coupling, localisation beyond the cell, and a real sample's impurities, voids and surfaces are left out.", "known_error": "It narrowly missed our bar on 93 measured amorphous metals with under 40% of Mn, Fe and Co. It was about 10% low on average, and the root-mean-square error of the logarithm was 26% (32% among films), against 53% for one constant. By a split made afterwards, the 71 that are based on transition metals give 21% against 28%, with 83% of clearly different pairs in the right order, where our bar is 85%. All ten that measure over 300 µΩ cm came out at 0.4 to 0.7 of that. Only one of the 93 held nitrogen, and none was a boride or phosphide of an early transition metal.", "cautions": ["Some of these results are doubtful; see the notes after them."], "at_300_k_microohm_cm": 233.0, "at_other_broadenings_microohm_cm": {"0.05 eV": 246.0, "0.2 eV": 223.0, "0.4 eV": 210.0}, "notes_on_the_results": {"cautions": ["In this cell, Bragg reflections are stronger than in most of our glasses, and such partial order can lower the resistivity.", "In this cell, the program found no broadening at which the conductivity is level at 300 K.", "The ten checked alloys that were calculated at over 200 µΩ cm came out at 0.5 to 1.4 of their measured values, and mostly too low."]}}, "density_of_states": {"method": "Our sums over the same levels, in r²SCAN without spin, by our plane-wave PAW DFT code, each broadened by exp(−x²/s²) with s = 0.15 eV, and counting both spins.", "known_error": "It wasn't checked against measurements. A measured Sommerfeld coefficient is larger than the bare one, by the electrons' coupling to vibrations and spins.", "at_the_fermi_level_per_ev_and_atom": 0.91}, "run_times": ["r²SCAN ground state and Kubo–Greenwood sums in our DFT code (98 atoms): 340 s on 16 vCPUs (AMD EPYC)."]}